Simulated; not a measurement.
{"step": "N2H4* → 2 NH2*", "covered_by": "F*, 12 in the cell, or 10.7 a nm²", "face": "Mo(110)", "about": "Part of a network of reactions for the thermal atomic layer deposition of Mo on itself. The slab was cut from the crystal at rev-vdW-DF2's lattice (a = 3.149 Å), and is 6.7 Å thick, with its lowest 50% of atoms held. In rev-vdW-DF2's tests of this slab with Cl, CO and an adatom, a finer k-mesh than the energies' moved an energy of adsorption by up to 0.03 eV (1.5%), a wider cell (where the site was the same) by 0.02 eV (0.8%), and more held layers by 0.02 eV (0.9%), where the percentages are of those energies' mean size. ", "method": "Plane-wave PAW DFT in our DFT code. rev-vdW-DF2 made the structures and vibrations, from starts that learned potentials proposed, and r²SCAN+rVV10, optB88-vdW and RPBE are single points on those structures. optB88-vdW is close kin to rev-vdW-DF2, so their agreement shows little. RPBE has no dispersion, so it binds large fragments too weakly, to the slab and to each other. A star marks what is adsorbed. Energies are electronic, with no zero-point energy unless they say so. PET-MAD ran with D3 dispersion. The slab is Mo64, with its lowest 32 atoms held, in a cell of 1.12 nm² by 22.5 Å, with a dipole correction. Its k-mesh is 2×2 shifted for structures and 3×3 for energies, which are extrapolated from a Gaussian smearing of 0.2 eV. Each energy had a search for lower electronic states. rev-vdW-DF2's also tested for a magnet, and the other methods have spin only where it found one. In a bond or a structure the slab's atoms are marked (s) and the layer's (l), and z is from the slab's highest atom under the layer alone. Atoms count as bonded within 1.22 times the sum of their covalent radii plus 0.1 Å, and hollows of different stacking aren't told apart. Wavenumbers are with the slab held still, so by the reduced mass the stretch of a bond to one of its atoms is too low, by up to about half where that atom is much the lighter. The layer is held still too, so the stretch of a heavy atom's bond to one of its light atoms can be several times too low. The layer's copies are spectators, and whatever the equation names is added to them. Every structure has that same count, which stay whole on the slab but are arranged anew, and its energy is taken against the layer alone, as its own search arranged it, which needn't be the lowest way. What is added can squeeze the spectators into the rest of a small cell, which can cost more than on a wide face at this coverage. Only a metal atom that is added, bare or in a complex, may bond to spectators, and not if one of its ligands is their like. Any other bond to one counts as another species, and so as another step. Whether such a layer would form, or last at a process's temperature, isn't tested here. Each reactant and product is at its lowest found, in a cell of its own with the whole layer.", "the_layer_alone_in_rev-vdW-DF2": {"copies_by_their_bonds": {"F to 3 Mo": 8, "F to 2 Mo": 4}}, "search": "The learned potential PET-MAD began 18 scans and 40 guesses with the bonds half made, tried tops in 112 further arrangements of the spectators, and refined the lowest. DFT tried 3 of its lowest paths, and a lower one may exist. Moves between sites, of the spectators too, are taken to be faster than the step.", "known_errors": ["Against 15 barriers of small molecules on Ru, Rh, Ir and NiAl, derived from measurements (three are those of functionals that match molecular beams, one of them RPBE), the mean absolute error was 0.41 eV (46% of the mean size) in rev-vdW-DF2, 0.50 (55%) in r²SCAN+rVV10, 0.35 (39%) in optB88-vdW and 0.16 (18%) in RPBE. On average rev-vdW-DF2 put the 7 from the gas 0.56 eV (77%) too low, the 5 splittings on the surface 0.29 eV (31%) too low and the 3 recombinations 0.28 eV (22%) too high. In rev-vdW-DF2, 29 differences between them of over 0.2 eV (0.87 on average) were 58% off, and 86% had the right sign. So rev-vdW-DF2 missed our pass mark (0.2 eV and 25%, with differences under 50% off and 85% right in sign). RPBE met it. Trends between faces are barely tested. No measured case had a halogen, a precursor or a large ligand, or was on Mo or a silicide.", "That check is of clean faces. Among spectators only two values were checked, water's binding among O on Ru and CO's barrier to burning among O on Rh (with 0.44 of a layer, against the measured 0.5), and the mean absolute error was 0.18 eV (20% of the mean size) in rev-vdW-DF2, 0.33 (37%) in r²SCAN+rVV10, 0.18 (21%) in optB88-vdW and 0.27 (30%) in RPBE. These are too few for a pass.", "A lower arrangement may exist. A fragment that is no step's reactant has seldom had such a start.", "Of 161 random states and tops on covered faces, a search twice as long from another seed found one lower by over 0.1 eV for 29 (18%), by 1.12 eV at most, and only a higher one for 25. It found one for 1 of the 2 that had none.", "In 14 random cases with no spin in the narrower cells, VASP's r²SCAN+rVV10 gave the saddles' heights over their two ends within 0.008 eV of this program's on average (1.0% of their mean size), and 0.04 eV at worst."], "outcome": "The top is a saddle that was converged on DFT's forces, with a negative curvature along its mode. DFT relaxations from its two sides gave the structures before and after it. Those could stop at 0.05 eV/Å, so either may be a shelf and no true minimum.", "top_above_the_reactants_eV": {"covered": {"rev-vdW-DF2": 0.7, "r²SCAN+rVV10": 0.71, "optB88-vdW": 0.69, "RPBE": 0.88, "range": "0.19 eV, 26% of their mean size (0.02 eV without RPBE)"}, "clean": {"rev-vdW-DF2": 0.28, "r²SCAN+rVV10": 0.39, "optB88-vdW": 0.24, "RPBE": 0.27}}, "top_above_the_free_molecule_eV": {"covered": {"rev-vdW-DF2": -1.48, "r²SCAN+rVV10": -1.45, "optB88-vdW": -1.49, "signs": "agree"}, "clean": {"rev-vdW-DF2": -1.45, "r²SCAN+rVV10": -1.49, "optB88-vdW": -1.47, "RPBE": -0.64}}, "top_above_the_products_eV": {"covered": {"rev-vdW-DF2": 2.74, "r²SCAN+rVV10": 3.12, "optB88-vdW": 2.77, "RPBE": 2.66, "range": "0.46 eV, 16% of their mean size (0.38 eV without RPBE)"}, "clean": {"rev-vdW-DF2": 2.93, "r²SCAN+rVV10": 3.17, "optB88-vdW": 2.94, "RPBE": 2.84}}, "reaction_energy_eV": {"covered": {"rev-vdW-DF2": -2.04, "r²SCAN+rVV10": -2.41, "optB88-vdW": -2.09, "RPBE": -1.78, "range": "0.63 eV, 30% of their mean size (0.37 eV without RPBE)", "signs": "agree"}, "clean": {"rev-vdW-DF2": -2.65, "r²SCAN+rVV10": -2.78, "optB88-vdW": -2.7, "RPBE": -2.57}}, "rise_of_the_top_from_the_clean_face_eV": {"rev-vdW-DF2": -0.03, "r²SCAN+rVV10": 0.03, "optB88-vdW": -0.02, "signs": "too near zero to tell"}, "rates": {"about": "By transition-state theory, at kT/h over the highest in free energy of the top and the two sides, with no tunnelling, diffusion or count of equivalent paths. Where two fragments meet, a constant is per site, and is to be multiplied by both coverages. The adsorbate's atoms vibrate harmonically on a rigid slab, with imaginary modes and those under 50 cm⁻¹ raised to that, which understates the entropy of what is loosely bound. They leave out the layer's own vibrations and the entropy of its arrangements.", "°C": [200, 300, 400], "forward": {"rev-vdW-DF2_zero_point_change_to_the_top_eV": -0.14, "rev-vdW-DF2_prefactor_over_the_top_at_300_°C_per_s": "1.5e+13", "log10_rate_constant_per_s": {"rev-vdW-DF2": [7.1, 8.2, 9.0], "r²SCAN+rVV10": [7.0, 8.2, 9.0], "optB88-vdW": [7.2, 8.3, 9.1], "RPBE": [5.1, 6.6, 7.7], "range": [2.1, 1.7, 1.4], "range_without_RPBE": [0.2, 0.1, 0.1]}}, "backward": {"rev-vdW-DF2_zero_point_change_to_the_top_eV": -0.03, "rev-vdW-DF2_prefactor_over_the_top_at_300_°C_per_s": "1.4e+13", "log10_rate_constant_per_s": {"rev-vdW-DF2": [-15.8, -10.7, -7.1], "r²SCAN+rVV10": [-19.8, -14.0, -10.0], "optB88-vdW": [-16.1, -11.0, -7.4], "RPBE": [-15.0, -10.0, -6.5], "range": [4.8, 4.0, 3.5], "range_without_RPBE": [4.0, 3.3, 2.9]}}, "from_the_gas": {"about": "Of an ideal gas that is trapped at every collision, and then either leaves or takes this step, on 15 sites a nm². It assumes a free way to where the path begins, which may be a ready hole in the layer, so the real chance may be orders of magnitude lower.", "collisions_per_site_and_s_at_10_Pa": [14000.0, 13000.0, 12000.0], "log10_chance_per_collision_if_the_way_in_is_free": {"rev-vdW-DF2": [0.0, 0.0, 0.0], "r²SCAN+rVV10": [0.0, 0.0, 0.0], "optB88-vdW": [0.0, 0.0, 0.0], "RPBE": [-0.1, -0.5, -0.9], "range": [0.1, 0.5, 0.9], "range_without_RPBE": [0.0, 0.0, 0.0]}}}, "in_rev-vdW-DF2": {"apart": {"N2H4*": "N to 1 Mo (×2)", "NH2*": "N to 2 Mo"}, "along_the_path": {"before": {"eV_against_the_top_on_the_structures_mesh": -0.62, "parting_N1–N4_Å": 1.47, "bonded": "N to 1 Mo (×2)"}, "top": {"eV_against_the_top_on_the_structures_mesh": 0.0, "parting_N1–N4_Å": 1.93, "bonded": "N to 1 Mo (×2)"}, "after": {"eV_against_the_top_on_the_structures_mesh": -2.5, "parting_N1–N4_Å": 2.83, "bonded": "N to 2 Mo (×2)"}}, "at_the_top": {"bonds_to_the_slab_Å": {"N1–Mo(s)": [2.11], "N4–Mo(s)": [2.12]}, "own_bonds_Å": {"N1–H2": 1.03, "N1–H3": 1.03, "N4–H5": 1.03, "N4–H6": 1.03}, "bader_charge_e": -0.11, "bader_charges_e": {"N1": -0.89, "H2": 0.41, "H3": 0.42, "N4": -0.88, "H5": 0.42, "H6": 0.4}, "work_function_eV": {"the_layer_alone": 5.59, "with_it": 4.99}, "wavenumbers_cm-1": "489i 132 227 259 402 429 592 596 795 846 885 912 1426 1464 3295 3315 3418 3432", "to_the_nearest_spectators_Å": ["H5–F(l) 1.93", "H3–F(l) 2.03", "H2–F(l) 2.04"], "structure_Å": "N1 0.00 0.00 1.97; H2 0.24 0.83 2.52; H3 0.13 -0.86 2.51; N4 -1.93 0.01 1.96; H5 -2.08 0.91 2.43; H6 -2.16 -0.76 2.59; Mo(s) 0.30 -0.02 -0.12; Mo(s) -2.41 -0.02 -0.11; F(l) -2.08 2.68 1.65; F(l) -0.36 -2.64 1.64; F(l) 0.66 2.62 1.63"}}, "doubts": ["The barrier to getting through the layer from the gas has no estimate here, and may be what limits this step."], "run_times": ["a search for a fragment's layers with the learned potential PET-MAD (90 atoms): 5,253 s on 16 vCPUs (AMD EPYC).", "anneals by molecular dynamics, and relaxations with a learned potential, and not DFT (76 atoms): 202 s on one shared H100.", "relaxations with a learned potential, and not DFT (76 atoms): 2 s on one shared H100.", "rev-vdW-DF2 relaxation of a slab in our DFT code, 5 runs (76 atoms): 44 to 169 s each on 16 vCPUs (AMD EPYC, Intel Xeon).", "rev-vdW-DF2 single point on a slab in our DFT code, with a search for lower electronic states, 3 runs (76 to 82 atoms): 23 to 278 s each on 16 vCPUs (AMD EPYC).", "a search for a fragment's poses with the learned potential PET-MAD (70 atoms): 176 s on 16 vCPUs (AMD EPYC).", "a search for a step's saddles with the learned potential PET-MAD, 2 runs (70 to 82 atoms): 758 to 990 s each on 16 vCPUs (AMD EPYC, Intel Xeon).", "a search for a fragment's poses among spectators with the learned potential PET-MAD (82 atoms): 211 s on 16 vCPUs (AMD EPYC).", "rev-vdW-DF2 search for a saddle and its ends in our DFT code, with the learned potential PET-MAD choosing the steps (82 atoms): 1,234 s on 16 vCPUs (AMD EPYC).", "r²SCAN+rVV10 single point on a slab in our DFT code, with a search for lower electronic states, 2 runs (76 to 82 atoms): 149 to 183 s each on 16 vCPUs (AMD EPYC, Intel Xeon).", "optB88-vdW single point on a slab in our DFT code, with a search for lower electronic states, 2 runs (76 to 82 atoms): 45 to 116 s each on 16 vCPUs (AMD EPYC, Intel Xeon).", "RPBE single point on a slab in our DFT code, with a search for lower electronic states, 2 runs (76 to 82 atoms): 31 to 43 s each on 16 vCPUs (AMD EPYC).", "rev-vdW-DF2 force constants of an adsorbate by finite differences in our DFT code (82 atoms): 488 s on 16 vCPUs (AMD EPYC)."]}